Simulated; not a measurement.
{"formula": "SrCuInTe3", "space_group": "P2_1/m", "property": "spin–orbit splittings at the band edges", "method": {"name": "r²SCAN with spin–orbit coupling", "program": "dft", "known_error": "In our tests on 11 semiconductors with no atom heavier than tellurium, r²SCAN's split-off energies were typically 5% under the measured ones (in Carrier and Wei, arXiv:cond-mat/0403409), while its gaps are usually too narrow, and its spin splittings have had only one test against measurement (Sakano et al., arXiv:1205.3005)."}, "notes": ["The bands, and so the gap, were made self-consistent with spin–orbit coupling, with no atom moved.", "The crystal has an inversion, which with time reversal keeps every level twofold, so no band's spins are split.", "Coordinates of k are in the reciprocal axes of the conventional cell.", "The remaining notes are on the crystal's structure and ground state.", "r²SCAN+rVV10 puts Cu's and Ag's filled d levels too high, so such a compound's gap is typically 0.6 to 1.1 eV too narrow, and can close."], "caution": "Some of these results are doubtful; see the notes after them.", "structure": {"cell": {"a": 9.073, "b": 4.325, "c": 9.345, "beta": 103.49}, "sites": [["Sr", "2e", 0.1765, 0.25, 0.246], ["Cu", "2e", 0.061, 0.25, 0.5655], ["In", "2e", 0.6655, 0.25, 0.1501], ["Te", "2e", 0.1081, 0.25, 0.8617], ["Te", "2e", 0.566, 0.25, 0.8345], ["Te", "2e", 0.7698, 0.25, 0.4692]], "relaxed_in": "r²SCAN+rVV10", "starting_structure": "a calculated one from the Open Quantum Materials Database"}, "values": {"r²SCAN_gap_without_the_coupling_eV": 0.22, "r²SCAN_gap_with_the_coupling_eV": 0.18, "valence_top_at": "Γ", "conduction_bottom_at": "zone-boundary point k = (0, 0, 0.5)", "valence_spin_splitting_meV": 0, "valence_spin_splitting_coefficient_α_eV_Å": 0, "conduction_spin_splitting_meV": 0, "conduction_spin_splitting_coefficient_α_eV_Å": 0}, "ground_state": {"method": "r²SCAN+rVV10", "program": "dft", "energy_above_hull_meV_per_atom": 84, "magnetic_order": "none"}, "notes_on_the_results": {"notes": ["Without the coupling, the valence edge at Γ has three levels within 725 meV. With it, the second pair of levels there lies 481 meV lower than the first, and the third 889 meV lower. The closest fit to one threefold level has a split-off energy of 446 meV. That doesn't count as a value, since levels so far apart may be unrelated, and fit by chance.", "Without the coupling, the conduction edge isn't a threefold level that lies clear of the other bands, so it gets no split-off energy."]}, "run_times": {"this_property": ["r²SCAN single point, 2 runs (12 atoms): 12 s (24 k-points) and 25 s (100 k-points) on 4 vCPUs (AMD EPYC).", "r²SCAN single point with band energies (12 atoms, 72 k-points, bands at 135 k-points): 15 s on 16 vCPUs (AMD EPYC).", "r²SCAN single point with band energies (12 atoms, 72 k-points, bands at 21 k-points): 21 s on 4 vCPUs (AMD EPYC).", "r²SCAN+SOC single point with band energies (12 atoms, 40 k-points, with a search for the band edges over many further k-points): 19 s on 16 vCPUs (AMD EPYC).", "Together these used 13 vCPU-minutes."]}}